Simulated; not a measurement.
{"formula": "Hf4C3N", "space_group": "R-3m", "property": "relaxed structure and formation energy", "method": {"name": "r²SCAN", "program": "dft", "known_error": "On alloys and other crystals with few anions or none in our tests, it missed measured formation enthalpies by 0.05 eV per atom and volumes by 1.5% on average. Its competing phases and elements may have used any of our builds. Put on one zero, their energies agreed within 0.13 meV per atom in nine of ten, but about one magnetic run in fifty ended in another state."}, "notes": ["A learned potential took the relaxation's first steps, and DFT finished it. No distortion of lower symmetry was looked for, except any that an order of spins or orbitals brings, so the crystal may be unstable against one.", "The values with spin–orbit coupling rest on a further run, with no atom moved. All the others leave it out.", "The hull is built from a list of measured and predicted phases of these elements, in the same method. Most of those were relaxed by a learned potential and then loosely by DFT, which in a few left the potential's cell as it was.", "In our tests the cohesive energies of 22 transition metals missed by 0.4 eV per atom on average, and a compound carries its elements' errors in proportion.", "The states at the Fermi level are averaged over about 0.1 eV.", "A label such as Hf1 counts that element's sites, in the structure's order.", "The formation energy is relative to hcp Hf, graphite and N₂ molecules.", "Our list of phases has no other structure of this formula, so none was compared.", "The relaxed crystal is itself among the listed phases, one from the Materials Project."], "structure": {"cell": {"a": 3.266, "c": 31.946}, "sites": [["Hf", "6c", 0, 0, 0.1238], ["Hf", "6c", 0, 0, 0.3745], ["C", "3a", 0, 0, 0], ["C", "6c", 0, 0, 0.2482], ["N", "3b", 0, 0, 0.5]], "relaxed_in": "r²SCAN", "before_relaxation": {"source": "a calculated one from the Materials Project", "space_group": "R-3m", "cell": {"a": 3.26, "c": 31.885}, "sites": [["Hf", "6c", 0, 0, 0.1238], ["Hf", "6c", 0, 0, 0.3745], ["C", "3a", 0, 0, 0], ["C", "6c", 0, 0, 0.2482], ["N", "3b", 0, 0, 0.5]]}}, "values": {"formation_energy_eV_per_atom": -1.341, "energy_above_hull_meV_per_atom": 8, "cohesive_energy_eV_per_atom": 7.98, "band_gap_eV": 0.0, "states_at_fermi_level_per_eV_per_atom": 0.14, "unenhanced_sommerfeld_coefficient_mJ_per_K2_per_mol_of_atoms": 0.33, "density_g_per_cm3": 12.89, "volume_Å3_per_atom": 12.3, "magnetic_order": "none", "formation_energy_with_spin_orbit_eV_per_atom": -1.339, "band_gap_with_spin_orbit_eV": 0.0, "states_at_fermi_level_with_spin_orbit_per_eV_per_atom": 0.14, "dimensions_of_bonding": 3, "is_polar": false, "nearest_neighbours_Å": {"Hf–C": 2.26, "Hf–N": 2.33}, "neighbours": {"Hf1": "3 C at 2.26 Å, 3 N at 2.33 Å and 12 Hf (3 at 3.24, 6 at 3.27 and 3 at 3.32 Å) [HfC₃N₃ octahedron]", "Hf2": "6 C (3 at 2.30 and 3 at 2.35 Å) and 12 Hf (6 at 3.24 and 6 at 3.27 Å) [HfC₆ octahedron]", "C1": "6 Hf at 2.30 Å", "C2": "6 Hf (3 at 2.26 and 3 at 2.35 Å)", "N": "6 Hf at 2.33 Å"}, "lowest_mixture_of_other_formulas": [{"formula": "Hf5C4N", "space_group": "Immm", "share_of_atoms": 0.625, "formation_energy_eV_per_atom": -1.302, "structure_is_from": "Alexandria"}, {"formula": "Hf3C2N", "space_group": "Immm", "share_of_atoms": 0.375, "formation_energy_eV_per_atom": -1.428, "structure_is_from": "Alexandria"}], "energy_above_that_mixture_meV_per_atom": 8}, "notes_on_the_results": {"notes": ["Through its 3 C and 3 N, Hf1 shares edges with 12 Hf, and corners with 6 Hf (Hf–C/N–Hf 177 to 180°). Through its 6 C, Hf2 shares edges with 12 Hf, and corners with 6 Hf (Hf–C–Hf 177 to 180°).", "No lower state came from starting with parallel spins."]}, "run_times": {"relaxation_and_ground_state": ["The learned potential PET-MAD, first guess at the structure, which DFT may not use (8 atoms): 11 s on 4 vCPUs (Intel Xeon).", "r²SCAN single point, 5 runs (8 atoms): from 8 s (98 k-points, spin-polarised) to 14 s (432 k-points, spin-polarised, light settings) on 4 vCPUs, summing to 55 s.", "r²SCAN relaxation (8 atoms, 432 k-points, 5 steps): 13 s on 4 vCPUs (AMD EPYC).", "r²SCAN relaxation (8 atoms, 1,024 k-points, 5 steps): 7 s on 16 vCPUs (AMD EPYC).", "r²SCAN single point with band energies (8 atoms, 432 k-points, bands at 208 k-points): 18 s on 4 vCPUs (AMD EPYC).", "r²SCAN single point with density of states (8 atoms, 196 k-points, 1,568-point k-mesh for the density of states): 14 s on 4 vCPUs (AMD EPYC).", "r²SCAN+SOC single point with density of states (8 atoms, 196 k-points, 1,568-point k-mesh for the density of states): 15 s on 16 vCPUs (AMD EPYC).", "Together these used 13 vCPU-minutes."]}}